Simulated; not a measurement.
{"material": "amorphous SiO₂/largely crystalline HfO₂ with an oxide layer of Bi", "family": "dipole layers between amorphous silica and largely crystalline hafnia", "design": {"dopant": "Bi", "codopant": null, "share": 50}, "added_cations_1e14_per_cm2": {"Bi": 7.26}, "method": "Learned potentials made this structure. NEP89 quenched the two films, and PET-MAD relaxed them, and then, with every mass set to 25 u, melted the middle of the stack at 5000 K, held it at 3200 K for 4.5 ps, cooled it to 1400 K in 9 ps and then to 100 K, and relaxed it. r²SCAN at 500 eV (PAW, Γ point, dipole correction) then relaxed it for up to 12 steps, towards 0.12 eV/Å. Atoms tagged 0 stayed where the potentials put them, and those tagged 2 moved as one body. The undoped stacks' and crystalline oxides' values were calculated beforehand in the DFT code, with the same PAW files. A threshold shift is the vacuum step of a blank, which is the same stack with a layer of HfO₂, less this stack's.", "check_against_measurements": "This method missed its check: for six elements, differences between mean shifts were 0.32 V off, where 0.25 was allowed and predicting no change gives 0.44. That supports a large change's direction, and not its size. The other quantities are unchecked. No measured shift was compared for Bi.", "limits": "There is no silicon channel, gate metal or fixed charge, and the layer was put at the interface by hand. The potentials have no explicit long-range electrostatics. PET-MAD's energies favour large dipoles more than r²SCAN's do, so it probably exaggerates differences between layers. The slab's free faces can set its gap. The melt's height is fixed by an assumed volume for each oxide, which the added thickness mostly repeats.", "note": "This is one small glass. Its step scatters from glass to glass by 0.6 to 1.2 V, depending on the layer, so only the mean of many is a prediction. A state's shares are as the DFT code divides it among the atoms, and another division would give other shares.", "zero_of_the_shifts": "The blank only adds HfO₂ to HfO₂, which should shift nothing, yet its vacuum step lies 0.26 ± 0.05 V from that of the stack with no layer, for an unknown cause. So the zero of these shifts is unsure by about that much, and those from the blank were mostly more negative than the measured ones.", "threshold_shift_of_all_cells_V": {"mean": -0.673, "standard_error": 0.064, "cells": 128, "mean_from_the_stack_with_no_layer": -0.408}, "r2SCAN": {"vacuum_step_hafnia_less_silica_eV": -0.387, "slab_gap_eV": 2.983, "highest_filled_state_shares": {"Si": 0.0, "O": 0.94, "Hf": 0.05, "Bi": 0.01}, "lowest_empty_state_shares": {"Si": 0.03, "O": 0.42, "Hf": 0.01, "Bi": 0.53}, "threshold_shift_V": -0.853, "largest_force_left_eV_per_angstrom": 0.118, "dopants": {"Bi": {"effective_coordination_number": 3.63, "oxygen_bond_angstrom": 2.181, "share_of_its_oxygens_on_Si": 0.52, "share_of_its_oxygens_on_Hf": 0.48}}, "Si_O_Si_bridges": 40, "oxygens_on_one_Si": 16, "O_O_bonds": 0}, "structure_from_the_learned_potentials": {"cell_angstrom": [10.5, 10.5, 30.0], "elements": "Si Si O O O O Si Si O Si Si Si O O Si O O O O O Si Si Si O Si Si O O Si Si O Si O O O O O Si Si O O O O O O O O O O O Si O Si O O O Si O O O Si O O O O O O O O Si Si O O O O O Hf Hf Hf O O O Hf O O O O O Hf O Hf O Hf O O O O Hf O O Hf O Hf Hf Hf O O Hf Hf O Hf O O O O O Hf O O O O O Hf Hf Hf O Hf O Hf O O O O O O Hf O O O O O Hf O Hf Bi O Bi O O Bi O O O O Bi O Bi O O O O Bi Bi Bi", "tags": "11101110100010000010101010011111000100001110011001001010010111100110010111211111121212222121212112221222111211222212111221212112221111222222112111111111111111111111", "positions_angstrom": [[9.242, 6.102, 16.391], [8.155, 1.032, 9.361], [2.039, 5.788, 9.818], [2.651, 1.291, 7.392], [2.124, 8.766, 16.736], [8.59, 7.094, 12.224], [0.673, 8.306, 16.142], [8.625, 1.405, 6.282], [4.111, 8.41, 18.435], [2.862, 2.906, 7.322], [1.826, 6.92, 8.675], [10.411, 3.842, 6.232], [10.039, 9.468, 16.45], [6.499, 3.457, 7.555], [7.624, 4.631, 7.6], [4.256, 3.054, 6.401], [7.015, 5.874, 6.776], [8.949, 10.359, 5.86], [7.917, 9.75, 12.289], [7.37, 8.236, 5.734], [9.238, 0.163, 12.009], [3.783, 0.12, 7.429], [2.926, 4.446, 10.115], [3.461, 9.398, 6.398], [7.46, 8.203, 12.029], [7.291, 8.768, 8.94], [8.755, 1.414, 7.925], [8.786, 1.62, 12.698], [9.792, 2.894, 12.405], [7.844, 3.89, 10.418], [0.622, 1.983, 12.245], [5.239, 3.855, 11.839], [2.096, 7.242, 5.529], [6.136, 8.044, 8.05], [7.091, 1.838, 5.796], [5.888, 3.31, 16.025], [9.135, 4.276, 7.145], [0.604, 6.722, 6.016], [6.324, 7.329, 6.586], [3.176, 3.6, 8.781], [3.073, 1.203, 12.346], [0.047, 9.853, 12.465], [7.483, 2.374, 9.941], [7.843, 4.937, 9.163], [9.776, 2.42, 5.65], [7.153, 8.108, 10.414], [1.553, 8.44, 9.3], [1.421, 3.504, 6.815], [3.222, 7.095, 7.852], [9.334, 3.75, 11.081], [3.409, 7.758, 6.374], [8.639, 8.682, 7.981], [5.275, 8.85, 14.204], [4.869, 7.239, 5.865], [5.681, 8.813, 15.777], [10.0, 7.893, 5.751], [8.78, 8.806, 6.332], [3.01, 9.16, 11.374], [7.026, 10.352, 9.188], [6.784, 4.358, 11.557], [1.942, 1.796, 11.346], [5.153, 2.363, 11.243], [2.107, 3.357, 10.969], [5.224, 0.85, 7.205], [3.758, 9.966, 8.89], [9.871, 3.957, 13.602], [4.264, 4.828, 10.93], [0.204, 5.249, 5.396], [0.657, 6.54, 7.633], [2.459, 9.657, 9.916], [5.748, 2.313, 6.683], [9.275, 0.475, 10.389], [0.936, 0.368, 18.707], [5.092, 10.404, 13.666], [7.89, 2.501, 24.599], [6.159, 8.08, 13.021], [7.441, 6.085, 19.093], [5.003, 4.468, 20.405], [5.012, 7.782, 20.332], [3.679, 9.373, 20.694], [0.816, 8.064, 14.503], [2.64, 6.006, 24.593], [10.301, 7.83, 20.523], [10.332, 2.504, 24.542], [5.988, 2.47, 20.922], [7.892, 6.0, 24.594], [2.633, 9.505, 24.596], [10.286, 7.756, 22.585], [9.036, 7.753, 24.172], [3.666, 6.204, 20.598], [6.45, 9.501, 23.072], [4.87, 3.892, 13.41], [9.037, 0.75, 24.174], [5.41, 5.835, 18.792], [7.563, 4.248, 22.782], [5.804, 3.48, 18.684], [6.451, 0.572, 19.007], [3.784, 0.752, 24.172], [5.036, 0.751, 22.587], [7.565, 0.748, 22.786], [4.671, 4.614, 17.244], [5.036, 7.75, 22.585], [3.784, 7.754, 24.169], [3.786, 4.253, 24.173], [10.186, 0.748, 20.321], [6.151, 9.473, 21.051], [0.967, 9.606, 20.948], [1.2, 6.006, 23.066], [7.414, 2.389, 19.283], [6.327, 5.981, 20.99], [6.45, 6.0, 23.071], [7.564, 7.752, 22.784], [5.036, 4.251, 22.589], [10.287, 0.752, 22.586], [8.848, 2.335, 20.743], [10.333, 6.005, 24.539], [2.15, 5.838, 19.258], [9.106, 4.48, 16.5], [3.5, 0.913, 19.167], [2.314, 7.756, 22.778], [2.315, 0.755, 22.78], [9.123, 9.38, 19.829], [6.449, 2.498, 23.072], [9.972, 4.247, 20.439], [1.197, 9.505, 23.067], [0.912, 2.454, 20.706], [5.024, 0.518, 20.493], [10.328, 9.505, 24.541], [1.201, 2.504, 23.068], [2.639, 2.505, 24.598], [8.245, 6.825, 17.432], [0.893, 5.935, 20.994], [9.011, 6.302, 20.357], [5.155, 6.068, 16.052], [5.075, 9.501, 24.539], [9.037, 4.249, 24.169], [5.081, 2.501, 24.546], [5.082, 6.005, 24.545], [7.885, 9.501, 24.604], [2.315, 4.254, 22.782], [0.196, 6.821, 16.666], [2.42, 9.497, 19.118], [10.287, 4.25, 22.583], [4.047, 7.651, 16.502], [7.701, 9.483, 18.124], [0.692, 4.46, 18.88], [2.102, 2.484, 18.549], [3.265, 3.239, 16.53], [8.343, 1.66, 15.747], [2.037, 9.572, 13.376], [1.296, 7.738, 19.161], [3.318, 4.012, 19.397], [9.034, 1.257, 18.438], [8.834, 6.444, 14.85], [7.881, 3.566, 15.011], [3.758, 8.187, 14.354], [10.135, 1.121, 16.62], [8.326, 4.224, 19.162], [6.727, 7.987, 19.187], [3.032, 6.016, 17.457], [1.791, 0.66, 10.154], [4.388, 2.415, 14.891], [4.978, 0.33, 11.574], [10.165, 6.338, 13.303]]}, "structure_after_r2SCAN": {"cell_angstrom": [10.5, 10.5, 30.0], "elements": "Si Si O O O O Si Si O Si Si Si O O Si O O O O O Si Si Si O Si Si O O Si Si O Si O O O O O Si Si O O O O O O O O O O O Si O Si O O O Si O O O Si O O O O O O O O Si Si O O O O O Hf Hf Hf O O O Hf O O O O O Hf O Hf O Hf O O O O Hf O O Hf O Hf Hf Hf O O Hf Hf O Hf O O O O O Hf O O O O O Hf Hf Hf O Hf O Hf O O O O O O Hf O O O O O Hf O Hf Bi O Bi O O Bi O O O O Bi O Bi O O O O Bi Bi Bi", "tags": "11101110100010000010101010011111000100001110011001001010010111100110010111211111121212222121212112221222111211222212111221212112221111222222112111111111111111111111", "positions_angstrom": [[9.244, 5.975, 16.214], [8.165, 1.019, 9.359], [2.048, 5.78, 9.809], [2.651, 1.291, 7.392], [2.095, 8.725, 16.555], [8.68, 7.072, 12.096], [0.651, 8.208, 15.993], [8.625, 1.405, 6.282], [4.12, 8.431, 18.277], [2.862, 2.906, 7.322], [1.826, 6.92, 8.675], [10.411, 3.842, 6.232], [9.997, 9.35, 16.267], [6.499, 3.457, 7.555], [7.624, 4.631, 7.6], [4.256, 3.054, 6.401], [7.015, 5.874, 6.776], [8.949, 10.359, 5.86], [7.961, 9.706, 12.245], [7.37, 8.236, 5.734], [9.273, 0.122, 11.961], [3.783, 0.12, 7.429], [2.949, 4.447, 10.118], [3.461, 9.398, 6.398], [7.519, 8.155, 11.989], [7.291, 8.768, 8.94], [8.755, 1.414, 7.925], [8.8, 1.588, 12.614], [9.818, 2.852, 12.336], [7.866, 3.873, 10.403], [0.646, 1.948, 12.201], [5.266, 3.839, 11.812], [2.096, 7.242, 5.529], [6.136, 8.044, 8.05], [7.091, 1.838, 5.796], [5.928, 3.242, 16.019], [9.135, 4.276, 7.145], [0.604, 6.722, 6.016], [6.324, 7.329, 6.586], [3.176, 3.6, 8.781], [3.111, 1.176, 12.345], [0.082, 9.837, 12.431], [7.493, 2.36, 9.931], [7.843, 4.937, 9.163], [9.776, 2.42, 5.65], [7.15, 8.086, 10.387], [1.557, 8.432, 9.306], [1.421, 3.504, 6.815], [3.222, 7.095, 7.852], [9.376, 3.728, 11.018], [3.409, 7.758, 6.374], [8.639, 8.682, 7.981], [5.362, 8.836, 14.139], [4.869, 7.239, 5.865], [5.727, 8.787, 15.716], [10.0, 7.893, 5.751], [8.78, 8.806, 6.332], [3.013, 9.147, 11.381], [7.026, 10.352, 9.188], [6.819, 4.327, 11.554], [1.991, 1.785, 11.344], [5.155, 2.352, 11.207], [2.157, 3.356, 10.994], [5.224, 0.85, 7.205], [3.758, 9.966, 8.89], [9.891, 3.899, 13.538], [4.304, 4.829, 10.902], [0.204, 5.249, 5.396], [0.657, 6.54, 7.633], [2.468, 9.648, 9.924], [5.748, 2.313, 6.683], [9.31, 0.44, 10.34], [0.93, 0.301, 18.529], [5.239, 10.392, 13.598], [7.894, 2.417, 24.408], [6.233, 8.016, 12.992], [7.372, 5.805, 18.871], [4.952, 4.449, 20.28], [5.035, 7.703, 20.127], [3.684, 9.298, 20.548], [0.858, 7.942, 14.359], [2.644, 5.921, 24.401], [10.256, 7.729, 20.326], [10.335, 2.42, 24.35], [5.932, 2.412, 20.682], [7.896, 5.915, 24.402], [2.637, 9.42, 24.405], [10.289, 7.672, 22.394], [9.04, 7.668, 23.98], [3.636, 6.1, 20.509], [6.453, 9.416, 22.88], [4.894, 3.881, 13.379], [9.041, 0.666, 23.982], [5.242, 5.971, 18.646], [7.566, 4.163, 22.591], [6.16, 3.869, 18.6], [6.449, 0.57, 18.794], [3.787, 0.668, 23.98], [5.039, 0.667, 22.396], [7.568, 0.664, 22.594], [4.674, 4.647, 17.094], [5.04, 7.666, 22.393], [3.787, 7.669, 23.977], [3.79, 4.169, 23.982], [10.171, 0.649, 20.145], [6.174, 9.401, 20.828], [0.965, 9.525, 20.759], [1.204, 5.921, 22.874], [7.49, 2.354, 19.159], [6.347, 5.858, 20.797], [6.454, 5.915, 22.879], [7.567, 7.668, 22.592], [5.039, 4.167, 22.397], [10.291, 0.668, 22.394], [8.83, 2.239, 20.628], [10.336, 5.92, 24.347], [2.197, 5.816, 19.074], [9.205, 4.346, 16.281], [3.484, 0.863, 19.021], [2.317, 7.672, 22.586], [2.319, 0.671, 22.589], [9.119, 9.316, 19.66], [6.453, 2.414, 22.88], [10.061, 4.192, 20.246], [1.201, 9.421, 22.875], [0.931, 2.386, 20.488], [5.029, 0.442, 20.304], [10.331, 9.421, 24.35], [1.204, 2.42, 22.877], [2.642, 2.42, 24.406], [8.152, 6.592, 17.216], [0.891, 5.862, 20.795], [8.997, 6.202, 20.089], [5.125, 6.058, 15.865], [5.078, 9.416, 24.348], [9.041, 4.165, 23.978], [5.084, 2.416, 24.354], [5.086, 5.92, 24.353], [7.889, 9.417, 24.413], [2.318, 4.17, 22.591], [0.163, 6.742, 16.546], [2.406, 9.446, 19.001], [10.29, 4.166, 22.392], [4.03, 7.638, 16.369], [7.634, 9.37, 17.978], [0.815, 4.397, 18.701], [2.089, 2.433, 18.339], [3.279, 3.282, 16.308], [8.332, 1.535, 15.601], [2.056, 9.552, 13.38], [1.287, 7.673, 18.988], [3.441, 3.956, 19.024], [9.062, 1.198, 18.297], [8.871, 6.364, 14.679], [7.884, 3.444, 14.89], [3.814, 8.229, 14.24], [10.127, 0.989, 16.465], [8.575, 4.078, 18.904], [6.798, 7.815, 19.038], [2.988, 6.032, 17.242], [1.826, 0.66, 10.146], [4.439, 2.367, 14.811], [5.006, 0.308, 11.536], [10.229, 6.236, 13.161]]}, "run_times": ["melt and quench of 2 cells with the learned potential PET-MAD, 64 runs (164 atoms): 2,056 to 6,137 s each on 4 vCPUs (AMD EPYC, Intel Xeon).", "r²SCAN relaxation, 128 runs (164 atoms): 102 to 1,683 s each on 16 vCPUs (AMD EPYC, Intel Xeon).", "HSE06 single point, 4 runs (164 atoms): 392 to 1,036 s each on 16 vCPUs (AMD EPYC, Intel Xeon)."]}